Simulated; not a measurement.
{"series": "recombinative desorption, as the face changes (reaction: Cl* + H* → HCl(g); crystal: diamond; cover of the other sites: H)", "what_changes": "the face", "about": "These values are gathered from the members' own records, and the series may have further members that aren't given here. A pair of members is compared in the methods that have both. The methods disagree on it if two put it in opposite orders, each by more than any stated margin, and it's otherwise too close to tell if one is within that margin. Signs are counted likewise. A percentage is null where the mean size is within the margin. Agreement between methods doesn't show that they're right.", "quantities": [{"quantity": "the largest rise on the whole way from the reactants to the products, any desorption included, in eV", "methods_and_checks": [{"for": ["(001)-2×1, at the two atoms of one dimer (C–Cl and C–H)"], "about": "Plane-wave PAW DFT on slabs in the DFT code, with no zero-point terms. A learned potential proposed the structures, r²SCAN+rVV10 converged them, and any other method is a single point on those. This sort of step missed our check against measurements. Against 6 measured barriers to the desorption of H₂ from Si, Ge and diamond, and of HCl and HBr from Ge, with zero-point terms added and the lowest of our mechanisms for each, r²SCAN+rVV10 was off by 0.33 eV on average (15% of their mean size), and too high in 4. On the same structures the error was 0.34 eV (15%) in HSE06-D3(BJ), 0.43 eV (19%) in rev-vdW-DF2, 0.49 eV (21%) in RPBE. Of 8 differences over 0.3 eV between those cases, r²SCAN+rVV10 had the right sign in 8, and was off by 0.63 eV (39%) on average. Most of the references rest on desorption peaks with an assumed prefactor, and are uncertain by about 15%. The largest misses, on diamond, are each for one mechanism. RPBE has no dispersion term, so can put a state that dispersion binds, as it does a large adsorbed molecule, far too high. The methods' agreement is therefore also counted without it. A value “on a cluster” is a hybrid's on the slab, corrected to the named method on a cluster that is cut from it, and so isn't independent of that hybrid's."}, {"for": ["(110), at two bonded surface atoms (C–Cl and C–H)"], "about": "Plane-wave PAW DFT on slabs in the DFT code, with no zero-point terms. A learned potential proposed the structures, r²SCAN+rVV10 converged them, and any other method is a single point on those. This sort of step missed our check against measurements. Against 6 measured barriers to the desorption of H₂ from Si, Ge and diamond, and of HCl and HBr from Ge, with zero-point terms added and the lowest of our mechanisms for each, r²SCAN+rVV10 was off by 0.33 eV on average (15% of their mean size), and too high in 4. On the same structures the error was 0.34 eV (15%) in HSE06-D3(BJ), 0.43 eV (19%) in rev-vdW-DF2, 0.49 eV (21%) in RPBE. Of 8 differences over 0.3 eV between those cases, r²SCAN+rVV10 had the right sign in 8, and was off by 0.63 eV (39%) on average. Most of the references rest on desorption peaks with an assumed prefactor, and are uncertain by about 15%. The largest misses, on diamond, are each for one mechanism. RPBE has no dispersion term, so can put a state that dispersion binds, as it does a large adsorbed molecule, far too high. The methods' agreement is therefore also counted without it."}], "members": [{"member": "(001)-2×1, at the two atoms of one dimer (C–Cl and C–H)", "r²SCAN+rVV10": 3.23, "CCSD(T) on a cluster": 3.11, "HSE06-D3(BJ)": 3.33, "rev-vdW-DF2": 3.03, "RPBE": 2.41, "ωB97M-V on a cluster": 3.27}, {"member": "(110), at two bonded surface atoms (C–Cl and C–H)", "note": "Its own record lists a doubt.", "r²SCAN+rVV10": 2.43, "HSE06-D3(BJ)": 2.58, "rev-vdW-DF2": 2.35, "RPBE": 1.76, "ωB97M-V": 2.71}], "agreement": {"margin": 0.03, "all methods but CCSD(T) on a cluster and RPBE and ωB97M-V on a cluster": {"on_each_member's_sign": {"agree": 2, "disagree": 0}, "on_each_pair's_order": {"agree": 1, "disagree": 0}}, "all methods": {"on_each_member's_sign": {"agree": 2, "disagree": 0}, "on_each_pair's_order": {"agree": 1, "disagree": 0}}, "HSE06-D3(BJ) against r²SCAN+rVV10": {"on_each_member's_sign": {"agree": 2, "disagree": 0}, "on_each_pair's_order": {"agree": 1, "disagree": 0}, "mean_difference": 0.125, "mean_absolute_difference_as_percent_of_the_mean_size": 4.4, "mean_absolute_difference_in_changes_between_members_as_percent_of_their_mean_size": 6.2}, "rev-vdW-DF2 against r²SCAN+rVV10": {"on_each_member's_sign": {"agree": 2, "disagree": 0}, "on_each_pair's_order": {"agree": 1, "disagree": 0}, "mean_difference": -0.14, "mean_absolute_difference_as_percent_of_the_mean_size": 4.9, "mean_absolute_difference_in_changes_between_members_as_percent_of_their_mean_size": 15.0}, "RPBE against r²SCAN+rVV10": {"on_each_member's_sign": {"agree": 2, "disagree": 0}, "on_each_pair's_order": {"agree": 1, "disagree": 0}, "mean_difference": -0.745, "mean_absolute_difference_as_percent_of_the_mean_size": 26.3, "mean_absolute_difference_in_changes_between_members_as_percent_of_their_mean_size": 18.7}}}, {"quantity": "the reaction energy, in eV", "methods_and_checks": [{"for": ["(001)-2×1, at the two atoms of one dimer (C–Cl and C–H)"], "about": "Plane-wave PAW DFT on slabs in the DFT code, with no zero-point terms. A learned potential proposed the structures, r²SCAN+rVV10 converged them, and any other method is a single point on those. This sort of step missed our check against measurements. Against 6 measured barriers to the desorption of H₂ from Si, Ge and diamond, and of HCl and HBr from Ge, with zero-point terms added and the lowest of our mechanisms for each, r²SCAN+rVV10 was off by 0.33 eV on average (15% of their mean size), and too high in 4. On the same structures the error was 0.34 eV (15%) in HSE06-D3(BJ), 0.43 eV (19%) in rev-vdW-DF2, 0.49 eV (21%) in RPBE. Of 8 differences over 0.3 eV between those cases, r²SCAN+rVV10 had the right sign in 8, and was off by 0.63 eV (39%) on average. Most of the references rest on desorption peaks with an assumed prefactor, and are uncertain by about 15%. The largest misses, on diamond, are each for one mechanism. RPBE has no dispersion term, so can put a state that dispersion binds, as it does a large adsorbed molecule, far too high. The methods' agreement is therefore also counted without it. A value “on a cluster” is a hybrid's on the slab, corrected to the named method on a cluster that is cut from it, and so isn't independent of that hybrid's."}, {"for": ["(110), at two bonded surface atoms (C–Cl and C–H)"], "about": "Plane-wave PAW DFT on slabs in the DFT code, with no zero-point terms. A learned potential proposed the structures, r²SCAN+rVV10 converged them, and any other method is a single point on those. This sort of step missed our check against measurements. Against 6 measured barriers to the desorption of H₂ from Si, Ge and diamond, and of HCl and HBr from Ge, with zero-point terms added and the lowest of our mechanisms for each, r²SCAN+rVV10 was off by 0.33 eV on average (15% of their mean size), and too high in 4. On the same structures the error was 0.34 eV (15%) in HSE06-D3(BJ), 0.43 eV (19%) in rev-vdW-DF2, 0.49 eV (21%) in RPBE. Of 8 differences over 0.3 eV between those cases, r²SCAN+rVV10 had the right sign in 8, and was off by 0.63 eV (39%) on average. Most of the references rest on desorption peaks with an assumed prefactor, and are uncertain by about 15%. The largest misses, on diamond, are each for one mechanism. RPBE has no dispersion term, so can put a state that dispersion binds, as it does a large adsorbed molecule, far too high. The methods' agreement is therefore also counted without it."}], "members": [{"member": "(001)-2×1, at the two atoms of one dimer (C–Cl and C–H)", "r²SCAN+rVV10": 3.23, "CCSD(T) on a cluster": 3.09, "HSE06-D3(BJ)": 3.33, "rev-vdW-DF2": 3.03, "RPBE": 2.41, "ωB97M-V on a cluster": 3.27}, {"member": "(110), at two bonded surface atoms (C–Cl and C–H)", "note": "Its own record lists a doubt.", "r²SCAN+rVV10": 2.43, "HSE06-D3(BJ)": 2.58, "rev-vdW-DF2": 2.35, "RPBE": 1.68, "ωB97M-V": 2.71}], "agreement": {"margin": 0.03, "all methods but CCSD(T) on a cluster and RPBE and ωB97M-V on a cluster": {"on_each_member's_sign": {"agree": 2, "disagree": 0}, "on_each_pair's_order": {"agree": 1, "disagree": 0}}, "all methods": {"on_each_member's_sign": {"agree": 2, "disagree": 0}, "on_each_pair's_order": {"agree": 1, "disagree": 0}}, "HSE06-D3(BJ) against r²SCAN+rVV10": {"on_each_member's_sign": {"agree": 2, "disagree": 0}, "on_each_pair's_order": {"agree": 1, "disagree": 0}, "mean_difference": 0.125, "mean_absolute_difference_as_percent_of_the_mean_size": 4.4, "mean_absolute_difference_in_changes_between_members_as_percent_of_their_mean_size": 6.2}, "rev-vdW-DF2 against r²SCAN+rVV10": {"on_each_member's_sign": {"agree": 2, "disagree": 0}, "on_each_pair's_order": {"agree": 1, "disagree": 0}, "mean_difference": -0.14, "mean_absolute_difference_as_percent_of_the_mean_size": 4.9, "mean_absolute_difference_in_changes_between_members_as_percent_of_their_mean_size": 15.0}, "RPBE against r²SCAN+rVV10": {"on_each_member's_sign": {"agree": 2, "disagree": 0}, "on_each_pair's_order": {"agree": 1, "disagree": 0}, "mean_difference": -0.785, "mean_absolute_difference_as_percent_of_the_mean_size": 27.7, "mean_absolute_difference_in_changes_between_members_as_percent_of_their_mean_size": 8.7}}}]}